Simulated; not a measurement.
{"material": "amorphous SiO₂/largely crystalline HfO₂ with an oxide layer of Na", "family": "dipole layers between amorphous silica and largely crystalline hafnia", "design": {"dopant": "Na", "codopant": null, "share": 50}, "added_cations_1e14_per_cm2": {"Na": 7.26}, "method": "Learned potentials made this structure. NEP89 quenched the two films, and PET-MAD relaxed them, and then, with every mass set to 25 u, melted the middle of the stack at 5000 K, held it at 3200 K for 4.5 ps, cooled it to 1400 K in 9 ps and then to 100 K, and relaxed it. r²SCAN at 500 eV (PAW, Γ point, dipole correction) then relaxed it for up to 12 steps, towards 0.12 eV/Å. Atoms tagged 0 stayed where the potentials put them, and those tagged 2 moved as one body. The undoped stacks' and crystalline oxides' values were calculated beforehand in the DFT code, with the same PAW files. A threshold shift is the vacuum step of a blank, which is the same stack with a layer of HfO₂, less this stack's.", "check_against_measurements": "This method missed its check: for six elements, differences between mean shifts were 0.32 V off, where 0.25 was allowed and predicting no change gives 0.44. That supports a large change's direction, and not its size. The other quantities are unchecked. No measured shift was compared for Na.", "limits": "There is no silicon channel, gate metal or fixed charge, and the layer was put at the interface by hand. The potentials have no explicit long-range electrostatics. PET-MAD's energies favour large dipoles more than r²SCAN's do, so it probably exaggerates differences between layers. The slab's free faces can set its gap. The melt's height is fixed by an assumed volume for each oxide, which the added thickness mostly repeats.", "note": "This is one small glass. Its step scatters from glass to glass by 0.6 to 1.2 V, depending on the layer, so only the mean of many is a prediction. A state's shares are as the DFT code divides it among the atoms, and another division would give other shares.", "zero_of_the_shifts": "The blank only adds HfO₂ to HfO₂, which should shift nothing, yet its vacuum step lies 0.26 ± 0.05 V from that of the stack with no layer, for an unknown cause. So the zero of these shifts is unsure by about that much, and those from the blank were mostly more negative than the measured ones.", "threshold_shift_of_all_cells_V": {"mean": -1.595, "standard_error": 0.097, "cells": 127, "mean_from_the_stack_with_no_layer": -1.33}, "r2SCAN": {"vacuum_step_hafnia_less_silica_eV": 0.154, "slab_gap_eV": 3.699, "highest_filled_state_shares": {"O": 0.92, "Si": 0.0, "Hf": 0.06, "Na": 0.02}, "lowest_empty_state_shares": {"O": 0.62, "Si": 0.28, "Hf": 0.02, "Na": 0.08}, "threshold_shift_V": -1.713, "largest_force_left_eV_per_angstrom": 0.071, "dopants": {"Na": {"effective_coordination_number": 3.6, "oxygen_bond_angstrom": 2.357, "share_of_its_oxygens_on_Si": 0.65, "share_of_its_oxygens_on_Hf": 0.43}}, "Si_O_Si_bridges": 41, "oxygens_on_one_Si": 14, "O_O_bonds": 0}, "structure_from_the_learned_potentials": {"cell_angstrom": [10.5, 10.5, 28.0], "elements": "O O Si O O O O Si Si O O Si O O O Si O O Si Si Si O O Si O O O Si O O Si Si O O O O O Si Si O O O Si Si O O Si O O Si O O O O O O O O O Si O Si Si O O O O Si Si O O Si O Hf O Hf O Hf Hf O O Hf Hf O O O O Hf O O O O O O O Hf O Hf O Hf O Hf O O Hf O O Hf O O O Hf O Hf O O O O O Hf O O O Hf O O O O Hf Hf O Hf Hf Hf O O O Hf O O O O O Hf Na O Na O Na O Na Na Na Na O Na", "tags": "011101000101001110010010000011001100010010101110111010100001101011110111112211121121222211222112111112122111222222221111121112121221121222211222111111111111", "positions_angstrom": [[2.293, 9.936, 7.155], [6.908, 0.221, 10.424], [4.976, 3.515, 11.46], [2.787, 5.649, 10.68], [10.026, 10.475, 7.36], [9.99, 4.405, 14.416], [7.614, 9.796, 6.051], [3.198, 8.731, 6.56], [0.568, 2.601, 8.628], [3.706, 8.155, 15.107], [9.346, 1.275, 5.263], [4.702, 7.464, 14.034], [1.461, 1.271, 8.636], [9.196, 4.045, 5.394], [5.627, 2.055, 11.767], [6.781, 5.636, 9.751], [4.594, 4.078, 12.9], [6.15, 9.936, 8.207], [1.002, 10.329, 8.054], [8.971, 3.389, 10.694], [3.392, 6.002, 7.437], [3.493, 7.612, 7.713], [9.982, 3.831, 11.903], [0.441, 7.893, 5.76], [5.853, 1.203, 6.245], [0.282, 7.858, 7.402], [1.754, 5.787, 7.503], [6.083, 5.442, 6.702], [7.021, 7.0, 10.502], [5.866, 8.499, 13.498], [0.398, 6.431, 8.212], [9.341, 2.633, 6.184], [8.188, 4.663, 10.012], [4.316, 0.096, 9.957], [2.081, 8.043, 5.488], [0.166, 2.857, 7.086], [4.703, 9.292, 6.079], [2.934, 4.356, 9.72], [6.062, 10.117, 6.59], [10.09, 9.16, 5.179], [3.63, 3.166, 10.575], [6.029, 2.026, 8.706], [2.537, 6.641, 11.961], [9.2, 10.286, 5.955], [0.884, 9.461, 9.426], [1.487, 3.782, 9.26], [4.833, 1.355, 15.491], [9.614, 5.577, 7.616], [7.371, 0.18, 12.922], [6.99, 1.19, 11.721], [9.764, 2.538, 9.567], [6.267, 6.156, 8.145], [3.966, 7.078, 12.603], [4.55, 5.86, 6.235], [1.974, 8.037, 11.318], [10.116, 6.56, 5.248], [7.469, 5.895, 5.929], [5.995, 3.833, 6.706], [8.076, 2.392, 7.163], [5.679, 0.52, 9.342], [5.304, 6.113, 14.699], [9.087, 5.544, 6.04], [6.543, 9.88, 14.12], [3.85, 4.76, 8.406], [9.805, 8.604, 11.396], [1.549, 6.041, 13.053], [5.734, 4.608, 10.513], [0.58, 8.301, 10.525], [6.465, 2.39, 7.188], [8.096, 2.314, 11.497], [0.296, 6.812, 9.758], [10.432, 3.192, 13.389], [9.715, 7.225, 18.382], [8.024, 6.126, 18.675], [4.593, 0.71, 20.812], [8.085, 1.972, 22.39], [2.09, 7.583, 17.613], [9.769, 3.486, 17.563], [0.957, 5.619, 14.932], [6.331, 3.123, 22.819], [1.262, 10.426, 16.807], [6.503, 3.518, 17.528], [9.831, 4.557, 21.288], [6.408, 10.099, 19.091], [4.592, 5.959, 20.806], [9.838, 0.681, 22.765], [1.082, 0.715, 20.807], [4.587, 7.219, 22.388], [5.83, 2.686, 15.513], [1.58, 10.095, 14.309], [9.84, 8.372, 22.818], [8.088, 8.688, 21.004], [4.59, 8.686, 20.999], [6.488, 4.714, 19.157], [0.948, 2.519, 16.744], [4.586, 1.972, 22.391], [9.987, 1.742, 14.009], [2.625, 3.798, 17.386], [0.476, 7.505, 15.313], [4.554, 4.292, 14.859], [3.386, 2.095, 15.289], [1.082, 1.972, 22.389], [4.61, 4.255, 17.052], [1.082, 3.439, 20.998], [1.084, 7.222, 22.384], [2.84, 10.124, 19.193], [6.767, 7.263, 17.894], [1.38, 1.407, 14.972], [6.342, 0.681, 22.762], [4.585, 3.433, 20.996], [2.834, 5.93, 22.75], [9.838, 9.809, 21.291], [8.081, 5.965, 20.807], [2.833, 4.552, 21.285], [8.082, 3.438, 21.0], [1.076, 5.963, 20.804], [8.145, 4.727, 17.12], [8.153, 2.16, 17.252], [6.116, 2.084, 18.808], [1.927, 8.716, 15.914], [2.573, 4.88, 19.017], [2.835, 8.37, 22.816], [2.921, 2.076, 18.438], [4.544, 0.772, 18.77], [9.869, 4.719, 19.178], [6.336, 5.93, 22.764], [2.726, 4.798, 15.426], [6.335, 8.371, 22.821], [0.94, 6.342, 18.656], [6.341, 9.805, 21.293], [8.093, 0.714, 20.809], [1.12, 0.786, 18.621], [8.121, 0.807, 18.787], [6.334, 4.556, 21.29], [0.769, 5.039, 17.028], [9.833, 3.123, 22.818], [2.835, 0.68, 22.758], [8.087, 7.219, 22.392], [2.834, 3.121, 22.816], [5.246, 0.369, 14.293], [9.752, 10.103, 19.031], [1.087, 8.689, 20.994], [9.832, 5.931, 22.76], [2.838, 9.805, 21.291], [4.699, 6.27, 18.57], [7.459, 9.567, 15.357], [5.104, 8.439, 10.968], [1.533, 2.935, 13.519], [9.734, 9.98, 13.316], [10.014, 2.067, 18.949], [8.99, 6.448, 11.698], [8.077, 8.873, 9.768], [8.9, 8.378, 16.628], [2.642, 1.051, 10.843], [4.796, 0.428, 16.805], [5.861, 8.908, 16.923]]}, "structure_after_r2SCAN": {"cell_angstrom": [10.5, 10.5, 28.0], "elements": "O O Si O O O O Si Si O O Si O O O Si O O Si Si Si O O Si O O O Si O O Si Si O O O O O Si Si O O O Si Si O O Si O O Si O O O O O O O O O Si O Si Si O O O O Si Si O O Si O Hf O Hf O Hf Hf O O Hf Hf O O O O Hf O O O O O O O Hf O Hf O Hf O Hf O O Hf O O Hf O O O Hf O Hf O O O O O Hf O O O Hf O O O O Hf Hf O Hf Hf Hf O O O Hf O O O O O Hf Na O Na O Na O Na Na Na Na O Na", "tags": "011101000101001110010010000011001100010010101110111010100001101011110111112211121121222211222112111112122111222222221111121112121221121222211222111111111111", "positions_angstrom": [[2.293, 9.936, 7.155], [6.937, 0.309, 10.419], [4.979, 3.643, 11.421], [2.806, 5.725, 10.63], [10.026, 10.475, 7.36], [9.904, 4.924, 14.224], [7.614, 9.796, 6.051], [3.198, 8.731, 6.56], [0.568, 2.601, 8.628], [3.574, 8.509, 14.888], [9.346, 1.275, 5.263], [4.652, 7.789, 13.929], [1.461, 1.271, 8.636], [9.196, 4.045, 5.394], [5.628, 2.183, 11.716], [6.8, 5.706, 9.711], [4.615, 4.306, 12.813], [6.15, 9.936, 8.207], [1.002, 10.329, 8.054], [8.959, 3.527, 10.597], [3.392, 6.002, 7.437], [3.493, 7.612, 7.713], [9.899, 4.149, 11.771], [0.441, 7.893, 5.76], [5.853, 1.203, 6.245], [0.282, 7.858, 7.402], [1.754, 5.787, 7.503], [6.083, 5.442, 6.702], [7.069, 7.062, 10.475], [5.791, 8.862, 13.424], [0.398, 6.431, 8.212], [9.341, 2.633, 6.184], [8.164, 4.715, 9.828], [4.339, 0.106, 9.986], [2.081, 8.043, 5.488], [0.166, 2.857, 7.086], [4.703, 9.292, 6.079], [2.912, 4.392, 9.717], [6.062, 10.117, 6.59], [10.09, 9.16, 5.179], [3.62, 3.229, 10.587], [6.029, 2.026, 8.706], [2.59, 6.806, 11.841], [9.2, 10.286, 5.955], [0.763, 9.484, 9.395], [1.477, 3.804, 9.246], [4.765, 1.811, 15.338], [9.614, 5.577, 7.616], [7.405, 0.408, 12.903], [7.007, 1.352, 11.666], [9.768, 2.578, 9.563], [6.267, 6.156, 8.145], [4.007, 7.276, 12.486], [4.55, 5.86, 6.235], [2.059, 8.172, 11.13], [10.116, 6.56, 5.248], [7.469, 5.895, 5.929], [5.995, 3.833, 6.706], [8.076, 2.392, 7.163], [5.689, 0.533, 9.344], [5.274, 6.469, 14.615], [9.087, 5.544, 6.04], [6.458, 10.234, 14.077], [3.85, 4.76, 8.406], [9.853, 8.627, 11.451], [1.523, 6.35, 12.92], [5.744, 4.692, 10.454], [0.575, 8.328, 10.506], [6.465, 2.39, 7.188], [8.101, 2.477, 11.442], [0.284, 6.835, 9.751], [10.379, 3.645, 13.289], [9.631, 7.856, 18.226], [7.94, 6.744, 18.519], [4.491, 1.391, 20.65], [7.983, 2.652, 22.229], [2.008, 8.168, 17.427], [9.686, 4.1, 17.423], [0.862, 6.139, 14.8], [6.229, 3.804, 22.658], [1.169, 10.981, 16.608], [6.43, 4.141, 17.366], [9.729, 5.238, 21.127], [6.309, 10.744, 18.942], [4.49, 6.64, 20.645], [9.736, 1.362, 22.603], [0.98, 1.396, 20.646], [4.485, 7.9, 22.226], [5.754, 3.134, 15.402], [1.602, 10.635, 14.106], [9.738, 9.053, 22.656], [7.986, 9.368, 20.843], [4.488, 9.367, 20.838], [6.402, 5.329, 18.986], [0.879, 3.079, 16.64], [4.484, 2.652, 22.229], [9.936, 2.216, 13.956], [2.527, 4.418, 17.28], [0.42, 8.066, 15.073], [4.431, 4.677, 14.738], [3.338, 2.57, 15.064], [0.98, 2.653, 22.228], [4.506, 4.766, 16.897], [0.98, 4.12, 20.836], [0.982, 7.903, 22.223], [2.72, 10.773, 19.025], [6.661, 7.856, 17.773], [1.321, 1.904, 14.877], [6.24, 1.362, 22.601], [4.483, 4.114, 20.834], [2.732, 6.611, 22.588], [9.736, 10.49, 21.13], [7.979, 6.646, 20.646], [2.731, 5.233, 21.124], [7.98, 4.119, 20.838], [0.974, 6.644, 20.643], [8.077, 5.35, 16.955], [8.075, 2.785, 17.102], [6.011, 2.706, 18.617], [1.872, 9.247, 15.717], [2.49, 5.539, 18.869], [2.733, 9.05, 22.654], [2.833, 2.709, 18.303], [4.431, 1.418, 18.623], [9.793, 5.366, 19.014], [6.234, 6.611, 22.602], [2.618, 5.283, 15.277], [6.233, 9.052, 22.66], [0.836, 6.969, 18.511], [6.239, 10.486, 21.132], [7.991, 1.395, 20.648], [1.011, 1.402, 18.439], [8.017, 1.44, 18.632], [6.232, 5.237, 21.129], [0.673, 5.639, 16.868], [9.731, 3.804, 22.656], [2.733, 1.361, 22.597], [7.985, 7.9, 22.23], [2.732, 3.802, 22.654], [5.199, 0.784, 14.17], [9.658, 10.748, 18.848], [0.985, 9.37, 20.832], [9.73, 6.612, 22.598], [2.736, 10.486, 21.129], [4.609, 6.89, 18.41], [7.3, 10.0, 15.373], [5.203, 8.526, 10.915], [1.475, 3.413, 13.391], [9.82, 10.248, 13.235], [9.917, 2.707, 18.814], [8.966, 6.518, 11.862], [8.157, 8.947, 9.861], [8.855, 8.984, 16.517], [2.811, 1.05, 11.188], [4.622, 0.926, 16.669], [5.778, 9.539, 16.951]]}, "run_times": ["melt and quench of 2 cells with the learned potential PET-MAD, 64 runs (156 atoms): 2,113 to 5,849 s each on 4 vCPUs (AMD EPYC, Intel Xeon).", "r²SCAN relaxation, 127 runs (156 atoms): 108 to 734 s each on 16 vCPUs (AMD EPYC, Intel Xeon).", "HSE06 single point, 4 runs (156 atoms): 373 to 751 s each on 16 vCPUs (AMD EPYC, Intel Xeon)."]}